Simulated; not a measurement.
{"formula": "La2YMnS5", "space_group": "Cmc2_1", "property": "magnetic ground state among collinear orders", "method": {"name": "r²SCAN", "program": "dft", "known_error": "On metals of V to Ni other than oxides and halides in our tests, it told rightly whether a magnet has a net moment or is an antiferromagnet in 82 of 96, made strong magnets' net moments 14% too large on average, and gave moments to 13 of 22 that have no magnetic order. Its competing phases and elements may have used any of our builds. Put on one zero, their energies agreed within 0.13 meV per atom in nine of ten, but about one magnetic run in fifty ended in another state."}, "notes": ["The moments are spins alone, and a site's is that within a sphere whose radius is about 0.4 of its atom's shortest bond.", "A label such as S3 counts that element's sites, in the structure's order.", "Plain r²SCAN's moments in the antiferromagnetic metals that we tested were about right where the measured ones are large, but 1 to 2 μB too high where those are about 2 μB or less. Plain r²SCAN also gives moments, small or large, to many metals that have no magnetic order.", "Without a U, r²SCAN can turn an insulating sulfide or selenide with moments into a metal, as r²SCAN did GaV₄S₈ in our tests, though most such metals had no gap in HSE06 either."], "caution": "Some of these results are doubtful; see the notes after them.", "structure": {"cell": {"a": 3.97, "b": 16.902, "c": 12.159}, "sites": [["La", "4a", 0, 0.1118, 0], ["La", "4a", 0, 0.1322, 0.3698], ["Y", "4a", 0, 0.2, 0.6698], ["Mn", "4a", 0, 0.4561, 0.2386], ["S", "4a", 0, 0.0423, 0.6354], ["S", "4a", 0, 0.2892, 0.0147], ["S", "4a", 0, 0.3175, 0.3256], ["S", "4a", 0, 0.3594, 0.6824], ["S", "4a", 0, 0.4923, 0.916]], "relaxed_in": "r²SCAN", "starting_structure": "a calculated one from the Alexandria database"}, "values": {"magnetic_order": "antiferromagnetic", "kind_of_order_is_decided_in_this_method": true, "net_moment_μB_per_formula_unit": 0.0, "site_moments_μB": {"Mn": [3.96, -3.96], "S3": [0.04, -0.04], "S5": [0.03, -0.03]}, "list_of_orders": [{"order": "the ground state's order (spins opposed in all of the Mn–Mn pairs at 4.00 Å, half at 6.23 Å and half at 8.67 Å)", "energy_meV_per_magnetic_atom": -43}, {"order": "spins opposed in all of the Mn–Mn pairs at 4.00 Å, none at 6.23 Å and half at 8.67 Å", "energy_meV_per_magnetic_atom": -42}, {"order": "spins opposed in all of the Mn–Mn pairs at 4.00 Å, all at 6.23 Å and half at 8.67 Å", "energy_meV_per_magnetic_atom": -34}, {"order": "parallel spins", "energy_meV_per_magnetic_atom": 0}]}, "ground_state": {"method": "r²SCAN", "program": "dft", "energy_above_hull_meV_per_atom": 47}, "notes_on_the_results": {"notes": ["By their coarse meshes of k-points, the list's energies can be several meV off.", "The crystal's relaxation moved far from the starting structure.", "Spins are opposed in all of the Mn–Mn pairs at 3.97 Å. The spins form (111) layers 1.5 to 2.2 Å apart, two up and two down.", "This is the lowest state found from nine collinear starts. The list's distances and energies, per Mn, are from rougher runs with fewer k-points, on the structure relaxed from parallel spins. With the two compared states relaxed and with the full k-points, this state lies 54 meV per Mn below parallel spins. The list leaves out further states, from +3.1 up."]}}